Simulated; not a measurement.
{"formula": "AgPtAuF6", "space_group": "P-31c", "property": "infrared spectrum", "method": {"name": "r²SCAN, from the harmonic vibrations at Γ and the Born charges", "program": "dft", "known_error": "In our tests of r²SCAN on 200 measured infrared and Raman lines of 41 crystals, half of the frequencies were within 1.6% and nine in ten within 7%, soft ones worst, but no intensity was compared with a measurement."}, "notes": ["By symmetry, the optical modes are 3A1g + 8Eg, seen in Raman spectra alone; 5A2u + 9Eu, seen in infrared spectra alone; and 4A1u + 5A2g, seen in neither.", "Only a few kinds of bond are examined in naming a mode's motion, so it may also stretch others.", "The lines are at their harmonic, transverse frequencies, and a negative one is imaginary. Stability away from Γ wasn't calculated. Intensities are areas, averaged over directions and for a mole of the formula as it's written. A relative one has the largest as 100, and is null where symmetry forbids the line. Brackets give the direction of the field that is absorbed. Only the main shares of the kinetic energy are given.", "The values leave out spin–orbit coupling.", "The remaining notes are on the crystal's structure and ground state.", "r²SCAN puts Cu's and Ag's filled d levels too high, so such a compound's gap is typically 1 to 2 eV too narrow, and can close.", "With spin–orbit coupling a gap in r²SCAN is usually too narrow, so it needn't be nearer the real one than the gap without."], "caution": "Some of these results are doubtful; see the notes after them.", "structure": {"cell": {"a": 6.089, "c": 8.23}, "sites": [["Ag", "2c", "1/3", "2/3", 0.25], ["Pt", "2d", "2/3", "1/3", 0.25], ["Au", "2b", 0, 0, 0], ["F", "12i", 0.0604, 0.3932, 0.6245]], "relaxed_in": "r²SCAN", "starting_structure": "a calculated one from the Alexandria database"}, "values": {"infrared_active_lines": 14, "strongest_line_cm-1": null, "as_calculated_for_the_unstable_structure": {"strongest_line_cm-1": 534, "its_intensity_km_per_mol": 881, "total_intensity_km_per_mol": 1647, "highest_polar_longitudinal_frequency_cm-1": 570, "lines": [{"frequency_cm-1": -27, "symmetry": "A2u (∥ c)", "relative_intensity": 4, "raman_active": false, "kinetic_energy": "F 29%, Au 28%, Pt 26%"}, {"frequency_cm-1": -23, "symmetry": "Eg", "relative_intensity": null, "raman_active": true, "kinetic_energy": "Pt 41%, F 34%, Ag 25%", "motion": "shifts PtF₆ groups"}, {"frequency_cm-1": 32, "symmetry": "A1u", "relative_intensity": null, "raman_active": false, "kinetic_energy": "Au 100%"}, {"frequency_cm-1": 34, "symmetry": "A2g", "relative_intensity": null, "raman_active": false, "kinetic_energy": "Ag 96%"}, {"frequency_cm-1": 41, "symmetry": "A2u (∥ c)", "relative_intensity": 0, "raman_active": false, "kinetic_energy": "Ag 63%, Au 37%"}, {"frequency_cm-1": 47, "symmetry": "Eu (⊥ c)", "relative_intensity": 0, "raman_active": false, "kinetic_energy": "F 50%, Au 50%"}, {"frequency_cm-1": 75, "symmetry": "Eu (⊥ c)", "relative_intensity": 0, "raman_active": false, "kinetic_energy": "Au 38%, Ag 31%, F 31%"}, {"frequency_cm-1": 80, "symmetry": "A2g", "relative_intensity": null, "raman_active": false, "kinetic_energy": "Pt 72%, F 27%", "motion": "shifts PtF₆ groups"}, {"frequency_cm-1": 85, "symmetry": "Eu (⊥ c)", "relative_intensity": 3, "raman_active": false, "kinetic_energy": "Au 68%"}, {"frequency_cm-1": 107, "symmetry": "Eg", "relative_intensity": null, "raman_active": true, "kinetic_energy": "F 44%, Ag 33%, Pt 23%"}, {"frequency_cm-1": 114, "symmetry": "Eg", "relative_intensity": null, "raman_active": true, "kinetic_energy": "F 63%, Ag 37%"}, {"frequency_cm-1": 131, "symmetry": "Eu (⊥ c)", "relative_intensity": 10, "raman_active": false, "kinetic_energy": "Ag 40%, F 28%, Pt 22%"}, {"frequency_cm-1": 146, "symmetry": "A2u (∥ c)", "relative_intensity": 0, "raman_active": false, "kinetic_energy": "F 88%", "motion": "turns PtF₆ groups"}, {"frequency_cm-1": 175, "symmetry": "A2g", "relative_intensity": null, "raman_active": false, "kinetic_energy": "F 98%", "motion": "turns PtF₆ groups"}, {"frequency_cm-1": 185, "symmetry": "A1u", "relative_intensity": null, "raman_active": false, "kinetic_energy": "F 100%", "motion": "bends PtF₆ groups"}, {"frequency_cm-1": 204, "symmetry": "A1g", "relative_intensity": null, "raman_active": true, "kinetic_energy": "F 100%", "motion": "bends PtF₆ groups"}, {"frequency_cm-1": 207, "symmetry": "Eu (⊥ c)", "relative_intensity": 0, "raman_active": false, "kinetic_energy": "F 96%", "motion": "bends PtF₆ groups"}, {"frequency_cm-1": 215, "symmetry": "Eg", "relative_intensity": null, "raman_active": true, "kinetic_energy": "F 94%", "motion": "bends PtF₆ groups"}, {"frequency_cm-1": 219, "symmetry": "Eu (⊥ c)", "relative_intensity": 0, "raman_active": false, "kinetic_energy": "F 99%", "motion": "bends PtF₆ groups"}, {"frequency_cm-1": 226, "symmetry": "Eg", "relative_intensity": null, "raman_active": true, "kinetic_energy": "F 100%", "motion": "bends PtF₆ groups"}, {"frequency_cm-1": 238, "symmetry": "A2u (∥ c)", "relative_intensity": 1, "raman_active": false, "kinetic_energy": "F 82%, Pt 17%", "motion": "bends PtF₆ groups"}, {"frequency_cm-1": 241, "symmetry": "A2g", "relative_intensity": null, "raman_active": false, "kinetic_energy": "F 88%", "motion": "bends PtF₆ groups"}, {"frequency_cm-1": 278, "symmetry": "Eg", "relative_intensity": null, "raman_active": true, "kinetic_energy": "F 88%", "motion": "bends PtF₆ groups"}, {"frequency_cm-1": 283, "symmetry": "A1u", "relative_intensity": null, "raman_active": false, "kinetic_energy": "F 100%", "motion": "bends PtF₆ groups"}, {"frequency_cm-1": 287, "symmetry": "Eu (⊥ c)", "relative_intensity": 8, "raman_active": false, "kinetic_energy": "F 86%", "motion": "bends PtF₆ groups"}, {"frequency_cm-1": 290, "symmetry": "A1g", "relative_intensity": null, "raman_active": true, "kinetic_energy": "F 100%", "motion": "bends PtF₆ groups"}, {"frequency_cm-1": 510, "symmetry": "Eg", "relative_intensity": null, "raman_active": true, "kinetic_energy": "F 83%, Pt 16%", "motion": "stretches Pt–F antisymmetrically"}, {"frequency_cm-1": 518, "symmetry": "A2u (∥ c)", "relative_intensity": 47, "raman_active": false, "kinetic_energy": "F 82%, Pt 18%", "motion": "stretches Pt–F antisymmetrically"}, {"frequency_cm-1": 519, "symmetry": "Eg", "relative_intensity": null, "raman_active": true, "kinetic_energy": "F 94%", "motion": "stretches Pt–F antisymmetrically"}, {"frequency_cm-1": 522, "symmetry": "A1u", "relative_intensity": null, "raman_active": false, "kinetic_energy": "F 100%", "motion": "stretches Pt–F symmetrically"}, {"frequency_cm-1": 525, "symmetry": "A1g", "relative_intensity": null, "raman_active": true, "kinetic_energy": "F 100%", "motion": "stretches Pt–F symmetrically"}, {"frequency_cm-1": 530, "symmetry": "Eu (⊥ c)", "relative_intensity": 11, "raman_active": false, "kinetic_energy": "F 98%", "motion": "stretches Pt–F antisymmetrically"}, {"frequency_cm-1": 534, "symmetry": "Eu (⊥ c)", "relative_intensity": 100, "raman_active": false, "kinetic_energy": "F 83%, Pt 17%", "motion": "stretches Pt–F antisymmetrically"}, {"frequency_cm-1": 560, "symmetry": "A2g", "relative_intensity": null, "raman_active": false, "kinetic_energy": "F 84%, Pt 16%", "motion": "stretches Pt–F antisymmetrically"}]}}, "ground_state": {"method": "r²SCAN", "program": "dft", "energy_above_hull_meV_per_atom": 93, "magnetic_order": "none"}, "notes_on_the_results": {"notes": ["No line or strength counts as a value, since the structure is unstable.", "The Born charges, as means over directions and each element's atoms, are 1.44 for Ag, 3.01 for Pt, 1.53 for Au and −1.00 for F. A line's dipole needn't follow from the mean Born charges, since their principal values run from 1.07 to 1.62 for Ag and from −2.02 to −0.34 for F.", "An imaginary frequency means that in r²SCAN the crystal would distort along that vibration. Moving the atoms along the vibration at 27i cm⁻¹ would lower the space group to P31c."]}, "run_times": {"this_property": ["r²SCAN DFPT Γ-point phonons, permittivity and Born charges with their ground state (18 atoms, 81 k-points, further k-points of its own for the field's response): 2.0 min on 16 vCPUs (Intel Xeon).", "r²SCAN DFPT Γ-point phonons with their ground state (18 atoms, 384 k-points): 2.2 min on 16 vCPUs (Intel Xeon).", "Together these used 67 vCPU-minutes."]}}